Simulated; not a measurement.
{"material": "amorphous Ti₆₁Ta₂₈Nb₆Ba₅ oxide", "nominal_atomic_percent": {"Ba": 1.6, "Nb": 1.92, "O": 67.95, "Ta": 8.97, "Ti": 19.55}, "how_its_cells_were_made": "The learned potential PET-MAD-S 1.6 cooled 6 melts of about 99 atoms (starting temperature 3600 to 4200 K) at 80 to 93 K/ps, with its pressure corrected to DFT's, to 45% of their starting temperature, and then to 300 K in a few ps. VASP, in r²SCAN+rVV10 without spin, then relaxed each glass's atoms and volume at 0 K. Springs kept the hot anions from pairing. So fast a quench leaves more disorder than a real glass has, and the composition may really crystallise or unmix.", "cell": "Number 1 of 6. One cell's values scatter about the glass's.", "atoms_in_the_cell": {"Ba": 2, "Nb": 2, "O": 65, "Ta": 8, "Ti": 19}, "structure": {"method": "A learned potential's quench, last relaxed in r²SCAN+rVV10 by our DFT code.", "cubic_cell_side_angstrom": 10.596, "positions_angstrom": {"Ba": [[1.1, 4.22, 8.95], [8.62, 10.56, 4.38]], "Nb": [[2.63, 6.61, 5.03], [8.06, 5.95, 8.25]], "O": [[6.0, 0.84, 5.02], [10.37, 3.47, 1.21], [8.77, 2.2, 9.68], [10.58, 3.79, 6.29], [3.16, 9.83, 9.25], [4.04, 4.48, 8.39], [9.17, 8.08, 3.49], [0.07, 0.79, 10.5], [2.19, 4.71, 1.85], [4.57, 6.3, 5.49], [4.6, 0.72, 7.61], [0.42, 3.05, 3.81], [0.8, 0.81, 4.91], [10.28, 1.07, 2.44], [1.5, 5.26, 4.29], [5.2, 4.81, 2.98], [2.52, 1.82, 1.72], [4.71, 9.6, 3.06], [6.78, 8.72, 1.28], [7.59, 3.41, 3.88], [2.82, 4.83, 6.19], [5.15, 6.41, 0.66], [7.14, 6.27, 4.55], [3.54, 0.49, 5.02], [7.72, 3.33, 1.1], [0.95, 8.43, 9.37], [2.86, 6.13, 10.15], [5.05, 8.77, 6.6], [5.95, 5.98, 7.49], [1.82, 7.3, 6.6], [7.65, 6.01, 1.78], [7.78, 0.83, 1.68], [8.9, 4.62, 9.17], [4.47, 3.87, 0.61], [5.2, 2.19, 2.71], [2.05, 10.14, 7.03], [7.82, 7.48, 9.56], [3.32, 8.6, 4.82], [6.59, 5.2, 9.73], [1.28, 7.89, 3.95], [2.17, 2.42, 6.99], [9.92, 6.66, 7.86], [9.65, 9.42, 8.22], [5.14, 3.14, 5.8], [7.69, 7.83, 7.07], [6.05, 1.84, 10.3], [6.57, 3.02, 7.98], [1.92, 10.11, 3.12], [8.27, 10.21, 10.02], [8.16, 4.97, 6.56], [6.59, 8.8, 4.68], [3.94, 8.56, 0.93], [2.97, 1.94, 9.61], [10.33, 6.27, 1.99], [8.21, 2.19, 5.99], [3.46, 6.78, 3.05], [10.56, 9.01, 5.86], [1.68, 8.1, 1.29], [7.31, 0.08, 7.26], [2.78, 2.7, 4.19], [9.55, 5.07, 4.02], [4.74, 0.26, 0.88], [6.08, 9.6, 9.35], [9.86, 8.99, 1.11], [4.31, 7.61, 8.88]], "Ta": [[9.35, 1.87, 0.94], [4.0, 2.0, 0.59], [6.56, 10.46, 0.56], [0.52, 4.59, 2.63], [7.23, 3.27, 9.74], [6.3, 7.34, 5.84], [1.63, 9.72, 5.2], [2.74, 8.08, 10.2]], "Ti": [[4.0, 5.38, 1.81], [8.49, 6.43, 3.36], [4.69, 5.85, 9.38], [4.94, 9.79, 4.8], [6.89, 7.05, 0.56], [10.15, 9.72, 10.11], [1.36, 1.36, 3.15], [7.82, 9.34, 8.35], [4.65, 9.48, 8.25], [4.64, 4.7, 6.67], [6.62, 1.7, 6.66], [2.85, 1.03, 7.92], [0.3, 8.11, 7.49], [1.6, 3.49, 5.46], [6.51, 3.54, 2.56], [3.15, 8.63, 2.64], [4.46, 2.0, 4.42], [8.93, 3.85, 5.43], [0.15, 7.99, 2.38]]}}, "density": {"method": "The volume that VASP's r²SCAN+rVV10 gave after the learned potential's quench.", "known_error": "It was 4% from the measured density (root mean square) in 45 oxide glasses and dense films.", "g_per_cm3": 5.38}, "thermal_conductivity": {"method": "Calculated by the harmonic theory of Allen and Feldman, in r²SCAN+rVV10 without spin, by our plane-wave PAW DFT code. That relaxed the cell's atoms again at its volume, to 0.003 eV/Å, and found its force constants by perturbation theory, at 500 eV and Γ. They were interpolated to 4×4×4 wavevectors, with the long-ranged forces of the Born charges. A mode's diffusivity sums its couplings to the others by the heat flux, and we gave that sum's delta function a Gaussian's standard deviation of 1.2 meV, which is four spacings of the lower half of the modes. The modes have Bose–Einstein statistics, and the structure is frozen at every temperature. Anharmonicity, the long free paths of sound waves, any electrons' heat and a film's interfaces are left out.", "known_error": "It usually reads low, and it failed its check on films. For about 55 bulk oxide glasses at room temperature, it gave a median 0.8 of the measured value, and 0.65 to 1.1 for eight in ten. About a quarter of those were measured as diffusivities, which we multiplied by our own heat capacities. For 19 oxide and nitride films the median was 0.8 too, but that range was 0.5 to 1.6, and it predicted the changes between one laboratory's films no better than assuming none. In–Zn and In–Ga–Zn oxides read 0.45 to 0.75, and no oxide of Hf or Zr could be checked. Other temperatures are nearly unchecked, and the cold values can be much lower still, as Si₃N₄'s was at 100 K.", "at_300_k_w_per_m_k": 0.919, "along_x_y_and_z_at_300_k_w_per_m_k": [0.914, 0.974, 0.869], "by_temperature_w_per_m_k": {"100 K": 0.431, "150 K": 0.615, "200 K": 0.75, "250 K": 0.848, "300 K": 0.919, "400 K": 1.01, "500 K": 1.06, "600 K": 1.09}}, "dielectric_response": {"method": "Perturbation theory in r²SCAN+rVV10 by our DFT code, on a shifted 2×2×2 mesh, with the ions' part from the harmonic modes at Γ. One soft mode can dominate that part in a cell.", "known_error": "These weren't themselves checked against measurements. In 356 oxide cells both constants were a median 2% above those of a method in VASP, whose static constant erred by about 25% against measured oxides. That one was 1.6 to 1.8 times too high for five of nine films with much La or Zr, and only 0.4 to 0.6 of the four highest measured constants, those of Nb₂O₅, SrTa₂O₆, LaLuO₃ and a bismuth borate.", "electronic_dielectric_constant": 5.08, "static_dielectric_constant": 27.6, "mean_born_charges_e": {"Ba": 2.98, "Nb": 6.5, "O": -2.62, "Ta": 6.47, "Ti": 5.23}}, "run_times": ["r²SCAN+rVV10 relaxation, perturbation theory with a field and Allen–Feldman sums in our DFT code (96 atoms): 519 s on 16 vCPUs (AMD EPYC)."]}